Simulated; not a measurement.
{"formula": "KTl2PuCl6", "space_group": "P2_1/c", "property": "magnetic ordering temperature, exchange couplings and magnons", "method": {"name": "r²SCAN+U (U = 1 eV on Pu) fit to collinear orders' energies, with a classical Monte Carlo", "program": "The DFT code and UppASD 6.0.2", "known_error": "Our tests had too few crystals with such spins to give its error."}, "notes": ["These values belong to the calculated collinear order, which may well not be the real one, and another order would have others.", "The couplings are from the energies of collinear orders, with the relaxed crystal held. 13 runs were made, in cells of up to 40 atoms. The k-meshes have 8 to 18 points.", "The remaining notes are on the crystal's structure and ground state.", "With spin–orbit coupling a gap in r²SCAN+U is usually too narrow, so it needn't be nearer the real one than the gap without.", "r²SCAN+U can choose the wrong magnetic order, or give one to a crystal that really has none."], "caution": "The crystal's structure or ground state is in some doubt; see the notes after the results.", "values": {"curie_temperature_K": null}, "structure": {"cell": {"a": 7.412, "b": 8.185, "c": 12.709, "beta": 122.31}, "sites": [["K", "2a", 0, 0, 0], ["Tl", "4e", 0.2074, 0.077, 0.7374], ["Pu", "2d", 0.5, 0, 0.5], ["Cl", "4e", 0.1486, 0.1686, 0.4556], ["Cl", "4e", 0.2575, 0.7193, 0.4243], ["Cl", "4e", 0.3974, 0.0591, 0.2632]], "relaxed_in": "r²SCAN+U (U = 1 eV on Pu)", "starting_structure": "a calculated one from the Alexandria database"}, "ground_state": {"method": "r²SCAN+U", "program": "dft", "energy_above_hull_meV_per_atom": 22, "magnetic_order": "ferromagnetic", "kind_of_order_is_decided_in_this_method": false}, "notes_on_the_results": {"notes": ["Because of the f moments of Pu, none of the figures below is given as a value.", "They are fitted to E = −Σ J e·e over pairs of unit vectors, so a positive J favours parallel spins. There are 4 couplings, out to 8.2 Å, which take in those of longer bonds. Of the couplings, 1 is too small to tell from none, and taken as none. The fit misses the energies by 0.00 meV per spin, where those energies span 0.03 meV per spin. The spins are Pu 5.0 μB, by the orders' net moments. Spin–orbit coupling is left out, and the functional describes the f moments of Pu badly, so what follows may be far from the truth.", "No coupling reaches 0.01 meV, so its spins are as good as free, and there are no values.", "The remaining notes are on the crystal's structure and ground state.", "The ground state's moments on plutonium are the spins alone, without the orbital moments that spin–orbit coupling brings. The real moments on plutonium, and their order, may be quite different, or they may vanish.", "The magnetic order is undecided, since the lowest states are too close to rank with confidence. The spins lie 7.4 Å or more apart and hardly couple, so they would be paramagnetic at all but the lowest temperatures."]}, "run_times": {"this_property": ["r²SCAN+U single point, 12 runs (spin-polarised): from 51 s (20 atoms, 18 k-points) to 3.2 min (40 atoms, 12 k-points) on 16 vCPUs (Intel Xeon), summing to 23 min.", "r²SCAN+U single point (20 atoms, 18 k-points, spin-polarised): 2.6 min on 4 vCPUs (Intel Xeon).", "Together these used 6.3 vCPU-hours."]}}